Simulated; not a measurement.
{"formula": "CeZnGe", "space_group": "P6_3/mmc", "property": "orbital make-up of the electronic states", "method": {"name": "r²SCAN, with Löwdin's projections of the states", "program": "our DFT code", "known_error": "In our tests on 61 crystals, our DFT code and VASP agreed within 0.05 eV on a centre and 1 point on a share nine times in ten, but another choice of orbitals often changes a share by 10 to 60% of itself, and typically moves a centre by 0.1 eV, or by 0.3 for an early metal's d and 0.7 for a metal's p."}, "notes": ["Our DFT code projects the states on free atoms' orbitals, made orthogonal by Löwdin's method, and our own script averages over energy, so counts and shares are approximate.", "A shell's centre is the mean energy of the middle 80% of its filled states, over all its element's atoms, and its marks are the means around their 10% and 90% points. Its count includes its share of the bonds, so a formally empty shell has one too.", "In our tests against measurement (in arXiv:1505.05245 and arXiv:2007.11150), r²SCAN put the d states of Zn and Cd 1.6 to 3.2 eV too high.", "Energies are from the Fermi level, and states are counted down to −12 eV, or −17 for Ce 5d, Zn 3d, Ge 4s and Ge 4p. A shell may have gaps between its marks, so its centre is a mean and needn't be a level. Weight in a distant band can pull a mark far out, and the centre too.", "Densities of states are of both spins, and are converged to about 5%, except beside narrow peaks and in dips. Those at the Fermi level are averaged over about 0.1 eV, so beside a steep edge they take in its tail.", "The rest of the states lies in shells that aren't named, such as most elements' outer s, or in no orbital, as between the atoms. Most metals' empty p shells aren't projected on, so their neighbours' counts and shares take in part of that weight.", "The d shell of Ce is wide enough to take in part of the neighbours' states, so its weight in the filled states and at the Fermi level can be too high.", "These states are calculated without spin–orbit coupling, which would split Ce 4f.", "The remaining notes are on the crystal's structure and ground state.", "r²SCAN leaves the 4f electron of trivalent Ce at the Fermi level, which can make an insulator a metal. A partly filled 4f shell has several states in r²SCAN, and a calculation can end in one that is up to 0.1 eV per atom above the lowest.", "r²SCAN can give a metal moments that are too large, or that the real one lacks, and can choose the wrong order."], "caution": "The crystal's structure or ground state is in some doubt; see the notes after the results.", "values": {"filled_shells": {"Ce 5d": {"electrons_per_atom": 2.3, "centre_eV": -2.25, "lower_mark_eV": -7.4, "upper_mark_eV": -0.5}, "Ce 4f": {"electrons_per_atom": 1.2, "centre_eV": -0.33, "lower_mark_eV": -1.4, "upper_mark_eV": -0.1}, "Zn 3d": {"electrons_per_atom": 9.9, "centre_eV": -7.58, "lower_mark_eV": -7.8, "upper_mark_eV": -7.3}, "Ge 4s": {"electrons_per_atom": 1.4, "centre_eV": -8.69, "lower_mark_eV": -9.6, "upper_mark_eV": -5.0}, "Ge 4p": {"electrons_per_atom": 3.4, "centre_eV": -2.36, "lower_mark_eV": -5.2, "upper_mark_eV": -1.1}}, "states_at_the_fermi_level_per_eV_per_atom": 0.28, "mean_states_per_eV_per_atom_in_ranges_from_the_fermi_level": {"−1.5 to 0 eV": 0.75, "−0.3 to 0 eV": 0.97, "0 to 0.3 eV": 0.35, "0 to 1.5 eV": 1.61}, "shares_at_the_fermi_level_percent": {"Ce 4f": 44, "Ce 5d": 42, "Ge 4p": 7, "Zn 3d": 1, "the rest": 6}, "states_at_the_fermi_level_per_eV_per_atom_of_its_element": {"Ce 5d": 0.35, "Ce 4f": 0.36, "Zn 3d": 0.006, "Ge 4s": 0.003, "Ge 4p": 0.056}}, "structure": {"cell": {"a": 4.29, "c": 16.783}, "sites": [["Ce", "2a", 0, 0, 0], ["Ce", "2b", 0, 0, 0.25], ["Zn", "4f", "1/3", "2/3", 0.1439], ["Ge", "4f", "1/3", "2/3", 0.6165]], "relaxed_in": "r²SCAN", "starting_structure": "a calculated one from the Materials Project"}, "ground_state": {"method": "r²SCAN", "program": "our DFT code", "energy_above_hull_meV_per_atom": 0, "magnetic_order": "antiferromagnetic"}, "notes_on_the_results": {"notes": ["Within 1.5 eV of the Fermi level the density of states, per eV and atom and averaged over about 0.1 eV, is highest (4.49) at the upper end of that range. Within 1.5 eV of the Fermi level it is lowest (0.28) at the Fermi level.", "The remaining notes are on the crystal's structure and ground state.", "Learned potentials relaxed some other structures of this formula and put them higher, and DFT didn't calculate them, so one may still be lower.", "In its magnetic order, a distortion shifts atoms by up to 0.01 Å, which is averaged out in the structure that is given."]}, "run_times": {"this_property": ["Our DFT code, r²SCAN single point with density of states (12 atoms, 300 k-points, 1,296-point k-mesh for the density of states, spin-polarised): 2.7 min on 16 vCPUs (AMD EPYC)."]}}